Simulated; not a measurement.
{"formula": "Na2Li5Sn4", "space_group": "R-3m", "property": "plasma frequency and Fermi velocity", "method": {"name": "r²SCAN", "program": "The DFT code and BoltzTraP2 26.3.1", "known_error": "In our tests on 28 metals, its plasma frequencies missed the measured ones by 13% in the median and were mostly too high, most of all in the magnets Fe and FeSn, at 1.7 and 2.6 times the measured."}, "notes": ["BoltzTraP2 interpolated the bands from 352 irreducible k-points. The sums over the Fermi surface are at 300 K, without spin–orbit coupling. The plasma frequency is Drude's, unscreened. All electrons are taken to have one mean free path λ, which isn't calculated. Correlations that make electrons heavier are left out."], "structure": {"cell": {"a": 4.922, "c": 73.058}, "sites": [["Na", "6c", 0, 0, 0.0462], ["Na", "6c", 0, 0, 0.244], ["Li", "6c", 0, 0, 0.2018], ["Li", "6c", 0, 0, 0.2852], ["Li", "6c", 0, 0, 0.323], ["Li", "6c", 0, 0, 0.4399], ["Li", "6c", 0, 0, 0.477], ["Sn", "6c", 0, 0, 0.1198], ["Sn", "6c", 0, 0, 0.1593], ["Sn", "6c", 0, 0, 0.3616], ["Sn", "6c", 0, 0, 0.3996]], "relaxed_in": "r²SCAN", "starting_structure": "a calculated one from the Materials Project"}, "values": {"plasma_frequency_eV": 2.92, "rms_fermi_velocity_1e5_m_per_s": 6.18, "resistivity_times_mean_free_path_1e-16_ohm_m2": 36.6, "lowest_plasma_frequency_eV": 0.75, "highest_plasma_frequency_eV": 3.54, "resistivity_times_mean_free_path_along_best_axis_1e-16_ohm_m2": 25.0, "resistivity_times_mean_free_path_along_worst_axis_1e-16_ohm_m2": 489}, "ground_state": {"method": "r²SCAN", "program": "dft", "energy_above_hull_meV_per_atom": 88, "magnetic_order": "none"}, "notes_on_the_results": {"notes": ["The plasma frequency is 3.54 eV in the ab plane and 0.75 along c, with a root mean square of 2.92. On their own k-mesh, these sums have 0.20 states per eV and atom at the Fermi level.", "The resistivity times λ is 25.0 × 10⁻¹⁶ Ω m² in the ab plane and 489 along c, with a harmonic mean of 36.6."]}, "run_times": {"this_property": ["r²SCAN single point with band energies, 7 runs (22 atoms, 121 k-points): from 8 s (bands at 24 k-points) to 52 s (bands at 320 k-points) on 16 vCPUs (AMD EPYC), summing to 3.8 min.", "BoltzTraP2, band interpolation and Boltzmann transport, 4 runs (22 atoms, 11 bands): from 3 s (132 irreducible k-points) to 4 s (352 irreducible k-points) on 4 vCPUs (Intel Xeon), summing to 15 s.", "Together these used 61 vCPU-minutes."]}}